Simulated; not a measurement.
{"series": "Adatoms on one layer of pseudomorphic Ni on Cu(111)", "what_changes": "the adatom", "about": "These values are gathered from the members' own records, and the series may have further members that aren't given here. A pair of members is compared in the methods that have both. The methods disagree on it if two put it in opposite orders, each by more than any stated margin, and it's otherwise too close to tell if one is within that margin. Signs are counted likewise. A percentage is null where the mean size is within the margin. Agreement between methods doesn't show that they're right.", "quantities": [{"quantity": "barrier for hopping, in the easiest direction, in eV", "methods_and_checks": ["Plane-wave PAW in the DFT code. Sites and paths were searched on a learned potential that was corrected to each member's first method, and were converged in every semilocal one, while any hybrid's values are single points. A barrier for hopping is the highest saddle on the lowest route that was found from the adatom's lowest site to a copy of it, less that site's energy. On flat faces, mostly of metals, r²SCAN+rVV10's barriers have a median error of 26% against 87 measurements, which misses our mark of 20%. No strained, capped, alloyed or partly covered metal was among them."], "members": [{"member": "Co", "PBEsol": 0.132, "RPBE": 0.111}, {"member": "Ni", "PBEsol": 0.093, "r²SCAN+rVV10": 0.135, "RPBE": 0.097}, {"member": "Cu", "PBEsol": 0.064, "r²SCAN+rVV10": 0.067, "RPBE": 0.055}, {"member": "Ru", "PBEsol": 0.109, "r²SCAN+rVV10": 0.106, "RPBE": 0.1}], "agreement": {"margin": 0.02, "all methods": {"on_each_member's_sign": {"agree": 4, "disagree": 0}, "on_each_pair's_order": {"agree": 3, "disagree": 0, "too_close_to_tell": 3}}, "RPBE against PBEsol": {"on_each_member's_sign": {"agree": 4, "disagree": 0}, "on_each_pair's_order": {"agree": 3, "disagree": 0, "too_close_to_tell": 3}, "mean_difference": -0.00875, "mean_absolute_difference_as_percent_of_the_mean_size": 10.8, "mean_absolute_difference_in_changes_between_members_as_percent_of_their_mean_size": 34.1}, "r²SCAN+rVV10 against PBEsol": {"on_each_member's_sign": {"agree": 3, "disagree": 0}, "on_each_pair's_order": {"agree": 2, "disagree": 0, "too_close_to_tell": 1}, "mean_difference": 0.014, "mean_absolute_difference_as_percent_of_the_mean_size": 18.0, "mean_absolute_difference_in_changes_between_members_as_percent_of_their_mean_size": 100.0}}}, {"quantity": "adsorption energy, in eV", "methods_and_checks": ["Plane-wave PAW in the DFT code. Sites and paths were searched on a learned potential that was corrected to each member's first method, and were converged in every semilocal one, while any hybrid's values are single points. An adsorption energy is from the clean slab and the free atom, and is negative where the atom binds. Against 26 measured adsorption energies of metal atoms, nearly all on metals, r²SCAN+rVV10's median error is 26% (0.53 eV; always guessing the measured median gives 15%), and it binds too strongly in 21. That misses our mark of 10%."], "members": [{"member": "Co", "PBEsol": -4.537, "r²SCAN+rVV10": -3.727, "RPBE": -3.288}, {"member": "Ni", "PBEsol": -4.287, "r²SCAN+rVV10": -3.703, "RPBE": -3.225}, {"member": "Cu", "PBEsol": -3.402, "r²SCAN+rVV10": -3.316, "RPBE": -2.546}, {"member": "Ru", "PBEsol": -5.537, "r²SCAN+rVV10": -4.789, "RPBE": -4.22}], "agreement": {"margin": 0.02, "all methods": {"on_each_member's_sign": {"agree": 4, "disagree": 0}, "on_each_pair's_order": {"agree": 6, "disagree": 0}}, "r²SCAN+rVV10 against PBEsol": {"on_each_member's_sign": {"agree": 4, "disagree": 0}, "on_each_pair's_order": {"agree": 6, "disagree": 0}, "mean_difference": 0.557, "mean_absolute_difference_as_percent_of_the_mean_size": 12.5, "mean_absolute_difference_in_changes_between_members_as_percent_of_their_mean_size": 35.1}, "RPBE against PBEsol": {"on_each_member's_sign": {"agree": 4, "disagree": 0}, "on_each_pair's_order": {"agree": 6, "disagree": 0}, "mean_difference": 1.12, "mean_absolute_difference_as_percent_of_the_mean_size": 25.2, "mean_absolute_difference_in_changes_between_members_as_percent_of_their_mean_size": 23.6}}}]}